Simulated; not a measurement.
{"formula": "LiFeSe4O10", "space_group": "Pnc2", "property": "Bader charges", "method": {"name": "r²SCAN+U (U = 2.5 eV on Fe), with Bader's analysis of the density", "program": "our DFT code", "known_error": "In our tests on over 100 crystals, our DFT code's and VASP's mean charges of an element differed by 0.01 e in the median, and by about 0.3 e at most, in perchlorates, where our DFT code's match a calculation with all the electrons."}, "notes": ["Sites are numbered by element in the order of the structure's list, and are given only where an element's atoms differ by 0.05 e or more.", "A Bader charge is not an oxidation state: in a salt it's usually smaller, and in an alloy it also counts how the atoms share the space.", "Our own script averages the atoms' charges, and gives any maximum of the density on a bond between two like atoms of a non-metal or metalloid to those atoms.", "The remaining notes are on the crystal's structure and ground state.", "In our tests on oxides, the gap in r²SCAN with a U missed measured ones by 0.5 eV on average, and was about as often too wide as too narrow.", "r²SCAN+U can choose the wrong magnetic order, or give one to a crystal that really has none."], "values": {"mean_charges_e": {"Li": 0.92, "Fe": 2.01, "Se": 2.11, "O": -1.14}, "charges_of_unlike_sites_e": {"Se1": 2.08, "Se2": 2.14, "O1": -1.06, "O2": -1.08, "O3": -1.14, "O4": -1.16, "O5": -1.18, "O6": -1.15}, "mean_basin_volumes_Å3": {"Li": 3.2, "Fe": 7.8, "Se": 13.7, "O": 14.5}}, "structure": {"cell": {"a": 5.992, "b": 6.807, "c": 10.336}, "sites": [["Li", "2a", 0, 0, 0], ["Fe", "2b", 0.5, 0, 0.1233], ["Se", "4c", 0.2213, 0.1305, 0.7233], ["Se", "4c", 0.2767, 0.6354, 0.913], ["O", "2a", 0, 0, 0.633], ["O", "2b", 0.5, 0, 0.4944], ["O", "4c", 0.0875, 0.2017, 0.8546], ["O", "4c", 0.2213, 0.1638, 0.1287], ["O", "4c", 0.3134, 0.6506, 0.4923], ["O", "4c", 0.398, 0.6844, 0.7691]], "relaxed_in": "r²SCAN+U (U = 2.5 eV on Fe)", "starting_structure": "a calculated one from the Materials Project"}, "ground_state": {"method": "r²SCAN+U", "program": "our DFT code", "energy_above_hull_meV_per_atom": 3, "magnetic_order": "antiferromagnetic"}, "run_times": {"this_property": ["Our DFT code, r²SCAN+U single point with Bader charges (64 atoms, 48 k-points, spin-polarised): 2.3 min on 16 vCPUs (AMD EPYC)."]}}